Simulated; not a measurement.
{"formula": "LuCuSn", "space_group": "P6_3/mmc", "property": "relaxed structure and formation energy", "method": {"name": "r²SCAN", "program": "dft", "known_error": "On alloys and other crystals with few anions or none in our tests, it missed measured formation enthalpies by 0.05 eV per atom and volumes by 1.5% on average. Its competing phases and elements may have used any of our builds. Put on one zero, their energies agreed within 0.13 meV per atom in nine of ten, but about one magnetic run in fifty ended in another state."}, "notes": ["A learned potential took the relaxation's first steps, and DFT finished it. No distortion of lower symmetry was looked for, except any that an order of spins or orbitals brings, so the crystal may be unstable against one.", "The values with spin–orbit coupling rest on a further run, with no atom moved. All the others leave it out.", "The hull is built from a list of measured and predicted phases of these elements, in the same method. Most of those were relaxed by a learned potential and then loosely by DFT, which in a few left the potential's cell as it was.", "In our tests the cohesive energies of 22 transition metals missed by 0.4 eV per atom on average, and a compound carries its elements' errors in proportion.", "The states at the Fermi level are averaged over about 0.1 eV.", "The formation energy is relative to hcp Lu (ferromagnetic in r²SCAN, unlike the real metal; the moments lower that metal by about 25 meV per Lu atom), fcc Cu and grey Sn.", "A real form can lie above another if it is made at high pressure or temperature. DFT can also misrank two forms, as r²SCAN puts rutile above anatase, and hcp Co above bcc.", "r²SCAN puts grey tin, the reference for Sn, about 0.1 eV per atom too far below white tin, the metal (against the real difference in Mehl et al., arXiv:2010.07168). So a metal's formation energy can be about 0.1 eV too high for each Sn atom, as our fit to measured intermetallics also finds, with a wide scatter. That changes its energy above the hull only where elemental Sn is a competing phase."], "structure": {"cell": {"a": 4.444, "c": 7.197}, "sites": [["Lu", "2a", 0, 0, 0], ["Cu", "2c", "1/3", "2/3", 0.25], ["Sn", "2d", "1/3", "2/3", 0.75]], "relaxed_in": "r²SCAN", "before_relaxation": {"source": "a calculated one from the Materials Project", "space_group": "P6_3/mmc", "cell": {"a": 4.493, "c": 7.156}, "sites": [["Lu", "2a", 0, 0, 0], ["Cu", "2c", "1/3", "2/3", 0.25], ["Sn", "2d", "1/3", "2/3", 0.75]]}}, "values": {"formation_energy_eV_per_atom": -0.527, "energy_above_hull_meV_per_atom": 90, "cohesive_energy_eV_per_atom": 4.36, "band_gap_eV": 0.0, "states_at_fermi_level_per_eV_per_atom": 0.31, "unenhanced_sommerfeld_coefficient_mJ_per_K2_per_mol_of_atoms": 0.72, "density_g_per_cm3": 9.64, "volume_Å3_per_atom": 20.52, "magnetic_order": "none", "formation_energy_with_spin_orbit_eV_per_atom": -0.527, "band_gap_with_spin_orbit_eV": 0.0, "states_at_fermi_level_with_spin_orbit_per_eV_per_atom": 0.31, "dimensions_of_bonding": 3, "is_polar": false, "nearest_neighbours_Å": {"Cu–Sn": 2.57, "Lu–Cu": 3.13}, "neighbours": {"Lu": "6 Cu at 3.13 Å, 6 Sn at 3.13 Å and 2 Lu at 3.60 Å", "Cu": "3 Sn at 2.57 Å and 6 Lu at 3.13 Å", "Sn": "3 Cu at 2.57 Å and 6 Lu at 3.13 Å"}, "lowest_mixture_of_other_formulas": [{"formula": "Lu3Cu4Sn4", "space_group": "C2/m", "share_of_atoms": 0.642, "formation_energy_eV_per_atom": -0.472, "structure_is_from": "the Materials Project"}, {"formula": "Lu4Sn3", "space_group": "I-43d", "share_of_atoms": 0.233, "formation_energy_eV_per_atom": -0.732, "structure_is_by_analogy": true}, {"formula": "LuCu4", "space_group": "C2/m", "share_of_atoms": 0.125, "formation_energy_eV_per_atom": -0.222, "structure_is_by_analogy": true}], "energy_above_that_mixture_meV_per_atom": -26}, "notes_on_the_results": {"notes": ["The crystal lies 90 meV per atom above another structure of this formula, one built by analogy with a form of LuAuSn, in space group F-43m. That structure has a formation energy of −0.617 eV per atom and 21.2 Å³ per atom, and is listed with 3 atoms in its primitive cell. On its own mesh of k-points, that structure's gap is zero in r²SCAN.", "The relaxed crystal is itself among the listed phases, one from the Materials Project, and the Materials Project or the COD lists a sample in its space group.", "No lower state came from starting with parallel spins."]}, "run_times": {"relaxation_and_ground_state": ["r²SCAN single point, 5 runs (6 atoms): from 8 s (320 k-points, light settings) to 13 s (847 k-points) on 4 vCPUs (AMD EPYC), summing to 54 s.", "r²SCAN relaxation (6 atoms, 405 k-points, 4 steps): 12 s on 4 vCPUs (AMD EPYC).", "r²SCAN relaxation (6 atoms, 847 k-points, 4 steps): 8 s on 16 vCPUs (AMD EPYC).", "r²SCAN single point with band energies (6 atoms, 486 k-points, bands at 155 k-points): 19 s on 4 vCPUs (AMD EPYC).", "r²SCAN single point with density of states (6 atoms, 196 k-points, 1,568-point k-mesh for the density of states): 14 s on 4 vCPUs (AMD EPYC).", "r²SCAN+SOC single point with density of states (6 atoms, 196 k-points, 1,568-point k-mesh for the density of states): 16 s on 16 vCPUs (AMD EPYC).", "Together these used 13 vCPU-minutes."]}}